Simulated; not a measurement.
{"formula": "Mn3PtN", "space_group": "Pm-3m", "property": "surface energy and work function", "of": {"face": "(1 1 1)", "terminations": ["N, with Mn3Pt at 1.14 Å beneath it as cut", "Mn3Pt, with N at 1.14 Å beneath it as cut"]}, "method": {"name": "r²SCAN on a slab", "program": "dft", "known_error": "In our r²SCAN tests on four faces of Fe and Ni, work functions were 0.25 to 1.0 eV too low, and Fe's mean surface energy matched measurement; other magnets' are untested."}, "notes": ["The slab was started in the crystal's magnetic order, and no other was tried at the face.", "The surface stress is rough: in our test on one face of a metal, it went from 0.8 to 1.9 N/m with the mesh and the thickness.", "The moments are sizes, for each element's outermost atoms, however deep those lie. Each is within a sphere whose radius is about 0.4 of its atom's shortest bond, so a change in that bond at the face changes the value by that alone.", "The slab's two sides differ, so its energy and stress are their means, and any pair of numbers is in the order of the terminations.", "The slab is bare and stoichiometric. A learned potential (PET-OMat) chose its cut and starting positions, from which r²SCAN relaxed it, with its middle held. A reconstruction may have been missed, and no other thickness was tried.", "The values leave out spin–orbit coupling.", "The remaining notes are on the crystal's structure and ground state.", "r²SCAN can give a metal moments that are too large, or that the real one lacks, and can choose the wrong order.", "r²SCAN's large moments on Mn made several metals' volumes over 5% too large in our tests."], "caution": "The crystal's structure or ground state is in some doubt; see the notes after the results.", "values": {"mean_surface_energy_J_per_m2": 1.75, "work_function_eV": [5.19, 4.26], "mean_tensile_surface_stress_averaged_over_directions_N_per_m": 1.1, "outer_atoms_move_out_from_slab_middle_A": [{"N": -0.2}, {"Mn": -0.01, "Pt": -0.14}], "moment_within_spheres_of_topmost_atoms_μB": [{"Mn": 3.14}, {"Mn": 3.65}], "their_moment_within_spheres_in_the_crystal_μB": [{"Mn": 3.31}, {"Mn": 3.31}]}, "structure": {"cell": {"a": 3.99}, "sites": [["Mn", "3c", 0, 0.5, 0.5], ["Pt", "1a", 0, 0, 0], ["N", "1b", 0.5, 0.5, 0.5]], "relaxed_in": "r²SCAN", "starting_structure": "a measured one from the Crystallography Open Database", "slab": {"atoms": 50, "thickness_A": 11.5, "surface_cell": {"a": 5.7, "b": 9.67, "gamma": 90.0}}}, "ground_state": {"method": "r²SCAN", "program": "dft", "energy_above_hull_meV_per_atom": 0, "magnetic_order": "antiferromagnetic"}, "notes_on_the_results": {"notes": ["The cut breaks 21.8 Mn–Mn (2.77 to 2.85 Å), 21.8 Mn–Pt (2.77 to 2.85 Å) and 10.9 Mn–N (1.94 to 2.02 Å) bonds per nm², for the two new faces together.", "Another cut of this face gives 1.8 J/m², as the mean of its two sides.", "The remaining notes are on the crystal's structure and ground state.", "In its magnetic order, a distortion strains the crystal by up to 2.1% and shifts atoms by up to 0.03 Å, which is averaged out in the structure that is given."]}, "run_times": {"this_property": ["The learned potential PET-OMat, first guess at the structure, which DFT may not use (10 atoms): 13 s on 4 vCPUs (AMD EPYC).", "The learned potential PET-OMat, screening and relaxations of candidate slabs, 3 runs (at most 96 atoms): from 28 s (1 face) to 2.1 min (7 faces) on 16 vCPUs, summing to 3.4 min.", "r²SCAN relaxation in a fixed cell, 6 runs (spin-polarised, cell with vacuum): from 27 s (20 atoms, 81 k-points, 4 steps) to 4.2 min (50 atoms, 28 k-points, 6 steps) on 16 vCPUs (AMD EPYC), summing to 14 min.", "r²SCAN single point, 9 runs (spin-polarised): from 18 s (10 atoms, 1,764 k-points) to 4.8 min (50 atoms, 60 k-points, cell with vacuum) on 16 vCPUs (AMD EPYC), summing to 16 min.", "Together these used 8.8 vCPU-hours.", "These runs were for 6 cuts of its faces together."]}}